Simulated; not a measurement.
{"fragment": "HCHO", "formula": "CH2O", "covered_by": "Si*, 18 in the cell, or 15.6 a nm²", "face": "NiSi₂(111)", "about": "Part of a network of reactions for the thermal atomic layer deposition of NiSi2 on itself. The slab was cut from the crystal at rev-vdW-DF2's lattice (a = 5.437 Å), and is 10.9 Å thick, with its lowest 50% of atoms held and Si outermost. In rev-vdW-DF2 it had the lowest surface energy of 18 endings of 9 low-index faces that aren't polar, each in its smallest cell, at chemical potentials midway between those of the film's equilibria with its two neighbouring solids. In rev-vdW-DF2's tests of this slab with Cl, CO and an adatom, a finer k-mesh than the energies' moved an energy of adsorption by up to 0.02 eV (2.5%), a wider cell (where the site was the same) by 0.009 eV (1.1%), and more held layers by 0.01 eV (1.2%), where the percentages are of those energies' mean size.", "method": "Plane-wave PAW DFT in our DFT code. rev-vdW-DF2 made the structures and vibrations, from starts that learned potentials proposed, and r²SCAN+rVV10, optB88-vdW and RPBE are single points on those structures. optB88-vdW is close kin to rev-vdW-DF2, so their agreement shows little. RPBE has no dispersion, so it binds large fragments too weakly, to the slab and to each other. A star marks what is adsorbed. Energies are electronic, with no zero-point energy unless they say so. PET-MAD ran with D3 dispersion. The slab is Ni36Si72, with its lowest 54 atoms held, in a cell of 1.15 nm² by 30 Å, with a dipole correction. Its k-mesh is 2×2 shifted for structures and 3×3 shifted for energies, which are extrapolated from a Gaussian smearing of 0.2 eV. Each energy had a search for lower electronic states. rev-vdW-DF2's also tested for a magnet, and the other methods have spin only where it found one. In a bond or a structure the slab's atoms are marked (s) and the layer's (l), and z is from the slab's highest atom under the layer alone. Atoms count as bonded within 1.22 times the sum of their covalent radii plus 0.1 Å, and hollows of different stacking aren't told apart. Wavenumbers are with the slab held still, so by the reduced mass the stretch of a bond to one of its atoms is too low, by up to about half where that atom is much the lighter. The layer is held still too, so the stretch of a heavy atom's bond to one of its light atoms can be several times too low. The layer serves as the surface. Its atoms stay near their places in the lowest arrangement found in which all touch the slab, and none of the slab's moves by over about 1.8 Å. Each energy is taken against that layer alone. Whatever the equation names is added to the whole layer. Whether such a layer would form, or last at a process's temperature, isn't tested here.", "the_layer_alone_in_rev-vdW-DF2": {"copies_by_their_bonds": {"Si to 1 Ni and 3 Si": 9, "Si to 1 Si": 9}, "contacts_of_bonding_length_between_copies": {"Si–Si": 27}}, "known_errors": ["Against 9 binding energies of H, O and small molecules on Ru, Rh and Ir, derived from measurements, the mean absolute error was 0.33 eV (29% of the mean size) in rev-vdW-DF2, 0.49 (43%) in r²SCAN+rVV10, 0.33 (29%) in optB88-vdW and 0.29 (25%) in RPBE. In rev-vdW-DF2, all of them were too strong. RPBE's error is mostly that of NH₃ and two alkanes, which it binds too weakly or not at all. In rev-vdW-DF2, 7 differences between them of over 0.2 eV (0.61 on average) were 25% off, and 100% had the right sign. So rev-vdW-DF2 missed our pass mark (0.2 eV and 25%, with differences under 50% off and 85% right in sign). Trends between faces are barely tested. No measured case had a halogen, a precursor or a large ligand, or was on Mo or a compound.", "That check is of clean faces. Among spectators only two values were checked, water's binding among O on Ru and CO's barrier to burning among O on Rh (with 0.44 of a layer, against the measured 0.5), and the mean absolute error was 0.18 eV (20% of the mean size) in rev-vdW-DF2, 0.33 (37%) in r²SCAN+rVV10, 0.18 (21%) in optB88-vdW and 0.27 (30%) in RPBE. These are too few for a pass.", "A lower arrangement may exist. A fragment that is no step's reactant has seldom had such a start.", "Of 161 random states and tops on covered faces, a search twice as long from another seed found one lower by over 0.1 eV for 29 (18%), by 1.12 eV at most, and only a higher one for 25. It found one for 1 of the 2 that had none.", "In 14 random cases with no spin in the narrower cells, VASP's r²SCAN+rVV10 gave the saddles' heights over their two ends within 0.008 eV of this program's on average (1.0% of their mean size), and 0.04 eV at worst."], "search": "The learned potential PET-MAD relaxed 40 starts, and then 16 changes to the lowest. Another learned potential relaxed the lowest again, with more starts. DFT relaxed 2 of the proposed structures.", "reaction": "HCHO(g) → HCHO*", "its_energy_eV": {"covered": {"rev-vdW-DF2": -1.72, "r²SCAN+rVV10": -1.97, "optB88-vdW": -1.9, "RPBE": -1.2, "range": "0.77 eV, 45% of their mean size (0.25 eV without RPBE)", "signs": "agree"}, "clean": {"rev-vdW-DF2": -1.47, "r²SCAN+rVV10": -1.62, "optB88-vdW": -1.53, "RPBE": -0.89}}, "rise_from_the_clean_face_eV": {"rev-vdW-DF2": -0.26, "r²SCAN+rVV10": -0.35, "optB88-vdW": -0.38, "RPBE": -0.3, "range": "0.12 eV, 37% of their mean size (0.12 eV without RPBE)", "signs": "agree"}, "in_rev-vdW-DF2": {"bonded": "C to 1 Si; O to 1 Si", "bonded_on_the_clean_face": "C to 1 Si; O to 1 Si", "bonds_to_the_slab_Å": {"C1–Si(l)": [1.94], "O4–Si(l)": [1.72]}, "own_bonds_Å": {"C1–H2": 1.1, "C1–H3": 1.1, "C1–O4": 1.45}, "bader_charge_e": -1.36, "bader_charges_e": {"C1": -0.16, "H2": 0.03, "H3": 0.03, "O4": -1.26}, "work_function_eV": {"the_layer_alone": 4.77, "with_it": 4.56}, "structure_Å": "C1 0.00 0.00 4.69; H2 0.61 -0.68 5.30; H3 -0.29 0.87 5.29; O4 -1.19 -0.69 4.21; Si(l) 0.83 0.48 3.00; Si(l) -1.17 -0.68 2.49"}, "notes_on_the_results": {"doubts": ["HCHO* moves an atom of the slab or the layer by 1.34 Å, so it doesn't simply lie on the face as that was cut."]}, "run_times": ["a search for a fragment's layers with the learned potential PET-MAD (129 atoms): 3,088 s on 16 vCPUs (AMD EPYC).", "anneals by molecular dynamics, and relaxations with a learned potential, and not DFT (126 atoms): 99 s on one shared H100.", "relaxations with a learned potential, and not DFT, 2 runs (126 to 130 atoms): 1 to 9 s each on one shared H100.", "rev-vdW-DF2 relaxation of a slab in our DFT code, 4 runs (126 to 130 atoms): 73 to 407 s each on 16 vCPUs (AMD EPYC, Intel Xeon).", "rev-vdW-DF2 single point on a slab in our DFT code, with a search for lower electronic states, 4 runs (126 to 130 atoms): 62 to 525 s each on 16 vCPUs (AMD EPYC, Intel Xeon).", "a search for a fragment's poses with the learned potential PET-MAD (130 atoms): 696 s on 16 vCPUs (Intel Xeon).", "r²SCAN+rVV10 single point on a slab in our DFT code, with a search for lower electronic states, 2 runs (126 to 130 atoms): 215 to 443 s each on 16 vCPUs (AMD EPYC, Intel Xeon).", "optB88-vdW single point on a slab in our DFT code, with a search for lower electronic states, 2 runs (126 to 130 atoms): 143 to 265 s each on 16 vCPUs (Intel Xeon).", "RPBE single point on a slab in our DFT code, with a search for lower electronic states, 2 runs (126 to 130 atoms): 53 to 174 s each on 16 vCPUs (AMD EPYC, Intel Xeon).", "rev-vdW-DF2 force constants of an adsorbate by finite differences in our DFT code (130 atoms): 1,048 s on 16 vCPUs (Intel Xeon)."]}